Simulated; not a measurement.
{"formula": "La6TcO12", "space_group": "R-3", "property": "magnetic ground state among collinear orders", "method": {"name": "r²SCAN", "program": "dft", "known_error": "On insulators without a U in our tests, it told rightly whether a magnet has a net moment or is an antiferromagnet in 124 of 135, missed measured ordered moments by 0.4 μB on average, and gave an order to 9 of 22 that really have none. Its competing phases and elements may have used any of our builds. Put on one zero, their energies agreed within 0.13 meV per atom in nine of ten, but about one magnetic run in fifty ended in another state."}, "notes": ["The moments are spins alone, and a site's is that within a sphere whose radius is about 0.4 of its atom's shortest bond. That holds only a third to three quarters of a 4d or 5d ion's spin."], "caution": "Some of these results are doubtful; see the notes after them.", "values": {"magnetic_order": "ferromagnetic", "kind_of_order_is_decided_in_this_method": false, "net_moment_μB_per_formula_unit": 1.0, "magnetisation_T": 0.038, "site_moments_μB": {"Tc": 0.56}, "list_of_orders": [{"order": "parallel spins", "energy_meV_per_magnetic_atom": 0}, {"order": "spins opposed in 1/3 of the Tc–Tc pairs at 6.80 Å", "energy_meV_per_magnetic_atom": 0.1}, {"order": "spins opposed in 2/3 of the Tc–Tc pairs at 6.80 Å", "energy_meV_per_magnetic_atom": 0.4}, {"order": "spins opposed in all of the Tc–Tc pairs at 6.80 Å", "energy_meV_per_magnetic_atom": 0.6}]}, "structure": {"cell": {"a": 10.288, "c": 9.93}, "sites": [["La", "18f", 0.0484, 0.2565, 0.6489], ["Tc", "3a", 0, 0, 0], ["O", "18f", 0.0379, 0.228, 0.4048], ["O", "18f", 0.0407, 0.1762, 0.8951]], "relaxed_in": "r²SCAN", "starting_structure": "a calculated one from the Open Quantum Materials Database"}, "ground_state": {"method": "r²SCAN", "program": "dft", "energy_above_hull_meV_per_atom": 6}, "notes_on_the_results": {"notes": ["By their coarse meshes of k-points, the list's energies can be several meV off.", "The lowest orders that were compared lie within 1 meV per magnetic atom of each other, so in this method the crystal would order only below about 10 K, if at all, unless other pairs of spins couple more strongly.", "The magnetic order is undecided, since the lowest states are too close to rank with confidence. One of them has opposed spins and no net moment, and the values are for another.", "This is the lowest state found from five collinear starts. The list's distances and energies, per Tc, are from rougher runs with fewer k-points, on the structure relaxed from parallel spins. With the full k-points, and relaxed only where that promised a gain, the best other state lies 0.1 meV per Tc higher. The gap depends on the order: in r²SCAN and on the same k-points, another state, with opposed spins and no net moment, has a gap that is 0.06 eV wider. The list leaves out the state without moments, which lies at +340.", "Without a U, the gap in r²SCAN of a compound with moments on an open d shell can be several times too narrow."]}}